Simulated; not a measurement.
{"formula": "Li4MnPdO6", "space_group": "C2", "property": "effective masses", "method": {"name": "r²SCAN+U without spin–orbit coupling or phonons, as the bare bands' conductivity masses, averaged over each edge's carriers at 300 K", "program": "The DFT code and BoltzTraP2 26.3.1"}, "notes": ["A carrier's mass is the harmonic mean over directions.", "The distance to the next band is the least at one k-point, among the states within 0.1 eV of the edge.", "A density-of-states mass is that of one band with both spins which would hold as many carriers.", "The moments are held in their order, which a real crystal may have lost at 300 K. Another order, even of nearly the same energy, can halve or double a heavy mass.", "These masses can depend strongly on the U, and with the same U two codes differed by a quarter in one of our tests. Real carriers in such a crystal may hop as small polarons, which are left out.", "Coordinates of k are in the reciprocal axes of the conventional cell.", "The remaining notes are on the crystal's structure and ground state.", "In our tests on oxides, the gap in r²SCAN with a U missed measured ones by 0.5 eV on average, and was about as often too wide as too narrow.", "r²SCAN+U can choose the wrong magnetic order, or give one to a crystal that really has none."], "caution": "Some of these results are doubtful; see the notes after them.", "structure": {"cell": {"a": 5.013, "b": 8.674, "c": 5.043, "beta": 109.51}, "sites": [["Li", "2a", 0, 0, 0], ["Li", "2a", 0, 0.3245, 0], ["Li", "2a", 0, 0.6616, 0], ["Li", "2b", 0, 0.1622, 0.5], ["Mn", "2b", 0, 0.4953, 0.5], ["Pd", "2b", 0, 0.8289, 0.5], ["O", "4c", 0.2257, 0.6552, 0.7318], ["O", "4c", 0.2373, 0.4899, 0.2724], ["O", "4c", 0.2422, 0.3417, 0.7297]], "relaxed_in": "r²SCAN+U (U = 1.7 eV on Mn)", "starting_structure": "a calculated one from the Open Quantum Materials Database"}, "values": {"electron_mass_mₑ": 1.8, "electron_masses_by_direction_mₑ": {"at 9° from [101]": 1.1, "along b": 1.8, "at 9° from [10−1]": 4.0}, "electron_density_of_states_mass_mₑ": 1.8, "effective_density_of_conduction_states_at_300_K_per_cm3": 5.8e+19, "conduction_bottom_at": "near k = (0.16, 1, 0.37)", "distance_to_the_next_conduction_band_of_its_spin_eV": 0.14, "distance_to_the_conduction_bottom_of_the_other_spin_eV": 0.16, "hole_mass_mₑ": 3.5, "hole_masses_by_direction_mₑ": {"along b": 2.9, "normal to the ab plane": 3.3, "along a": 4.8}, "hole_density_of_states_mass_mₑ": 2.9, "effective_density_of_valence_states_at_300_K_per_cm3": 1.2e+20, "valence_top_at": "zone-boundary point k = (0, 1, 0)", "distance_to_the_next_valence_band_of_its_spin_eV": 0.23, "distance_to_the_valence_top_of_the_other_spin_eV": 0.04}, "ground_state": {"method": "r²SCAN+U", "program": "dft", "energy_above_hull_meV_per_atom": 5, "magnetic_order": "ferromagnetic", "kind_of_order_is_decided_in_this_method": false}, "notes_on_the_results": {"notes": ["The remaining notes are on the crystal's structure and ground state.", "The magnetic order is undecided, since the lowest states are too close to rank with confidence.", "The gap depends on the order: in r²SCAN+U and on the same k-points, another state, with opposed spins and no net moment, has a gap that is 0.11 eV wider."], "on_the_method": {"known_error": "We have no test on magnets or on bands as narrow as its holes', whose masses depend strongly on the functional and the U, and whose real carriers often hop as small polarons."}}, "run_times": {"this_property": ["r²SCAN+U single point with band energies, 6 runs (12 atoms, 8×8×8 k-mesh, spin-polarised): from 13 s (bands at 287 k-points) to 64 s (bands at 320 k-points) on 16 vCPUs, summing to 3.1 min.", "BoltzTraP2, band interpolation and Boltzmann transport (12 atoms, 9 bands, 532 irreducible k-points): 14 s on 4 vCPUs (AMD EPYC).", "Together these used 51 vCPU-minutes."]}}